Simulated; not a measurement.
{"formula": "CaH2Br2", "space_group": "P-1", "property": "spin–orbit splittings at the band edges", "method": {"name": "r²SCAN with spin–orbit coupling", "program": "dft", "known_error": "In our tests on 11 semiconductors with no atom heavier than tellurium, r²SCAN's split-off energies were typically 5% under the measured ones (in Carrier and Wei, arXiv:cond-mat/0403409), while its gaps are usually too narrow, and its spin splittings have had only one test against measurement (Sakano et al., arXiv:1205.3005)."}, "notes": ["The bands, and so the gap, were made self-consistent with spin–orbit coupling, with no atom moved.", "The crystal has an inversion, which with time reversal keeps every level twofold, so no band's spins are split.", "Coordinates of k are in the reciprocal axes of the conventional cell.", "The remaining notes are on the crystal's structure and ground state.", "The gap in r²SCAN is typically 20 to 30% too narrow, by our tests."], "values": {"r²SCAN_gap_without_the_coupling_eV": 5.25, "r²SCAN_gap_with_the_coupling_eV": 5.21, "valence_top_at": "near k = (0.37, −0.42, 0.33)", "conduction_bottom_at": "near k = (0.02, −0.29, 0.58)", "valence_spin_splitting_meV": 0, "valence_spin_splitting_coefficient_α_eV_Å": 0, "conduction_spin_splitting_meV": 0, "conduction_spin_splitting_coefficient_α_eV_Å": 0}, "structure": {"cell": {"a": 5.807, "b": 5.874, "c": 7.391, "alpha": 101.74, "beta": 110.67, "gamma": 102.63}, "sites": [["Ca", "2i", 0.1112, 0.3458, 0.2516], ["H", "2i", 0.1478, 0.0151, 0.685], ["H", "2i", 0.2179, 0.9257, 0.6671], ["Br", "2i", 0.1871, 0.8391, 0.1779], ["Br", "2i", 0.3393, 0.5175, 0.6883]], "relaxed_in": "r²SCAN", "starting_structure": "a calculated one from the Alexandria database"}, "ground_state": {"method": "r²SCAN", "program": "dft", "energy_above_hull_meV_per_atom": 52, "magnetic_order": "none"}, "notes_on_the_results": {"notes": ["Without the coupling, neither edge is a threefold level that lies clear of the other bands, so no split-off energy is given."]}, "run_times": {"this_property": ["r²SCAN+SOC single point with band energies (10 atoms, 48 k-points, with a search for the band edges over many further k-points): 6 s on 16 vCPUs (Intel Xeon)."]}}